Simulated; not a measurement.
{"formula": "NH4NaPO3F·H2O", "space_group": "Pc", "property": "band gap", "method": {"name": "HSE06, without phonons or spin–orbit coupling, but for the values that name the coupling", "program": "dft"}, "structure": {"cell": {"a": 4.842, "b": 8.878, "c": 7.623, "beta": 128.04}, "sites": [["Na", "2a", 0, 0.0394, 0], ["P", "2a", 0.3959, 0.2195, 0.5108], ["O", "2a", 0.067, 0.1735, 0.2853], ["O", "2a", 0.3378, 0.2222, 0.9889], ["O", "2a", 0.4387, 0.3883, 0.5517], ["O", "2a", 0.471, 0.128, 0.7024], ["N", "2a", 0.8935, 0.4476, 0.0109], ["H", "2a", -0.0213, 0.3527, 0.1092], ["H", "2a", 0.1039, 0.494, 0.5415], ["H", "2a", 0.3513, 0.1976, 0.8692], ["H", "2a", 0.5797, 0.2092, 0.1217], ["H", "2a", 0.7329, 0.4155, 0.8447], ["H", "2a", 0.7461, 0.4863, 0.5376], ["F", "2a", 0.7088, 0.1771, 0.5]], "relaxed_in": "r²SCAN+rVV10", "starting_structure": "a measured one from the Crystallography Open Database"}, "values": {"band_gap_eV": 6.91, "gap_type": "direct", "valence_top_at": "Γ", "conduction_bottom_at": "Γ", "least_direct_gap_eV": 6.91, "band_gap_with_spin_orbit_eV": 6.91}, "ground_state": {"method": "r²SCAN+rVV10", "program": "dft", "energy_above_hull_meV_per_atom": 18, "band_gap_eV": 5.62, "magnetic_order": "none"}, "notes_on_the_results": {"notes": ["Spin–orbit coupling doesn't change the gap in r²SCAN on this structure, and so is taken not to change HSE06's."], "on_the_method": {"known_error": "In our tests on 19 crystals other than halides to which it gave over 6 eV, HSE06 missed the measured gap, mostly an edge of absorption, by 0.65 eV on average, and was usually too narrow."}}, "run_times": {"this_property": ["HSE06 single point with band energies (28 atoms, 24 k-points, bands at 5 k-points): 25 s on 16 vCPUs (AMD EPYC).", "r²SCAN single point (28 atoms, 36 k-points): 12 s on 4 vCPUs (AMD EPYC).", "r²SCAN single point (28 atoms, 144 k-points): 10 s on 16 vCPUs (AMD EPYC).", "r²SCAN single point with band energies (28 atoms, 36 k-points, bands at 108 k-points): 20 s on 16 vCPUs (AMD EPYC).", "r²SCAN single point with band energies (28 atoms, 36 k-points, bands at 5 k-points): 16 s on 4 vCPUs (AMD EPYC).", "r²SCAN+SOC single point with band energies (28 atoms, 36 k-points, with a search for the band edges over many further k-points): 60 s on 16 vCPUs (AMD EPYC).", "Together these used 33 vCPU-minutes.", "Of these, the runs added for a study of the band edges with spin–orbit coupling (methods run: r²SCAN, r²SCAN+SOC) used 26 vCPU-minutes.", "A calculation may also rest on runs that weren't added for it."]}}